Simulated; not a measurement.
{"formula": "Zr3Nb2Ge3", "space_group": "P6_3/mcm", "property": "electric field gradients and quadrupole couplings", "method": {"name": "r²SCAN", "program": "dft", "known_error": "In our tests on 74 crystals, 83 quadrupole couplings of various elements lay typically 10% from the measured ones, and within 25% four times in five, though small ones can be far off."}, "notes": ["The gradients are for atoms at rest. Vzz is the tensor's principal value of largest size. A coupling is the size of eQVzz/h, for the isotope's tabulated quadrupole moment Q (Stone, IAEA, INDC(NDS)-0833, 2021)."], "caution": "Some of these results are doubtful; see the notes after them.", "structure": {"cell": {"a": 7.944, "c": 5.446}, "sites": [["Zr", "6g", 0.257, 0, 0.25], ["Nb", "4d", "1/3", "2/3", 0], ["Ge", "6g", 0.6096, 0, 0.25]], "relaxed_in": "r²SCAN", "starting_structure": "a calculated one from the Alexandria database"}, "values": {"sites": {"Zr": {"Vzz_1e21_V_per_m2": -5.26, "asymmetry": 0.35, "isotope": "91Zr", "quadrupole_coupling_size_MHz": 22.4, "highest_NQR_line_MHz": 6.55}, "Nb": {"Vzz_1e21_V_per_m2": -4.4, "asymmetry": 0.0, "Vzz_axis": "along c (towards a neighbouring Nb)", "isotope": "93Nb", "quadrupole_coupling_size_MHz": 34.0, "highest_NQR_line_MHz": 5.67}, "Ge": {"Vzz_1e21_V_per_m2": 6.36, "asymmetry": 0.34, "isotope": "73Ge", "quadrupole_coupling_size_MHz": 30.1, "highest_NQR_line_MHz": 4.98}}}, "ground_state": {"method": "r²SCAN", "program": "dft", "energy_above_hull_meV_per_atom": 19, "magnetic_order": "none"}, "notes_on_the_results": {"notes": ["At Nb, a coarser mesh of k-points changes the gradient by 9%.", "By Löwdin's projections, Nb's d orbitals hold 4.38 electrons, and dxy + dx²−y² − (dxz + dyz)/2 − dz² is −0.14, with z along the axis of Vzz. These counts move charge from anions to cations, so they compare only between sites with like neighbours, and to about 0.03 electron. A positive imbalance makes Vzz more positive, but uneven p orbitals, which aren't counted, often outweigh it.", "At Zr and Ge, a coarser mesh of k-points may change the gradient by up to a quarter, or by 0.04 × 10²¹ V/m² where it is small."]}, "run_times": {"this_property": ["r²SCAN single point with electric field gradients (16 atoms, 768 k-points): 13 s on 16 vCPUs (AMD EPYC).", "r²SCAN single point with electric field gradients (16 atoms, 441 k-points): 32 s on 4 vCPUs (AMD EPYC).", "r²SCAN single point (16 atoms, 441 k-points): 46 s on 4 vCPUs (AMD EPYC).", "Together these used 8.7 vCPU-minutes."]}}